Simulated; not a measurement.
{"formula": "Y3C", "space_group": "Immm", "property": "Bader charges", "method": {"name": "r²SCAN+rVV10, with Bader's analysis of the density", "program": "our DFT code", "known_error": "In our tests on over 100 crystals, our DFT code's and VASP's mean charges of an element differed by 0.01 e in the median, and by about 0.3 e at most, in perchlorates, where our DFT code's match a calculation with all the electrons."}, "notes": ["Sites are numbered by element in the order of the structure's list, and are given only where an element's atoms differ by 0.05 e or more.", "A Bader charge is not an oxidation state: in a salt it's usually smaller, and in an alloy it also counts how the atoms share the space.", "Our own script averages the atoms' charges, and gives any maximum of the density on a bond between two like atoms of a non-metal or metalloid to those atoms.", "Electrons between the atoms, as in an electride, count as an atom's unless the density has a maximum there.", "The remaining notes are on the crystal's structure and ground state.", "r²SCAN+rVV10 can give a metal moments that are too large, or that the real one lacks, and can choose the wrong order."], "structure": {"cell": {"a": 3.63, "b": 5.02, "c": 11.316}, "sites": [["Y", "2a", 0, 0, 0], ["Y", "4i", 0, 0, 0.3515], ["C", "2d", 0.5, 0, 0.5]], "relaxed_in": "r²SCAN+rVV10", "starting_structure": "a calculated one from the Alexandria database"}, "values": {"mean_charges_e": {"Y": 0.84, "C": -2.53}, "charges_of_unlike_sites_e": {"Y1": 0.34, "Y2": 1.1}, "mean_basin_volumes_Å3": {"Y": 26.9, "C": 22.3}}, "ground_state": {"method": "r²SCAN+rVV10", "program": "our DFT code", "energy_above_hull_meV_per_atom": 51, "magnetic_order": "antiferromagnetic"}, "run_times": {"this_property": ["Our DFT code, r²SCAN+rVV10 single point with Bader charges (8 atoms, 420 k-points, spin-polarised): 35 s on 16 vCPUs (AMD EPYC)."]}}